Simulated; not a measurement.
{"formula": "Y3Au2Si3", "space_group": "Cmcm", "property": "relaxed structure and formation energy", "method": {"name": "r²SCAN", "program": "our DFT code", "known_error": "On alloys and other crystals with few anions or none in our tests, it missed measured formation enthalpies by 0.05 eV per atom and volumes by 1.5% on average. Its competing phases and elements may have used any of our builds. Put on one zero, their energies agreed within 0.13 meV per atom in nine of ten, but about one magnetic run in fifty ended in another state."}, "notes": ["A learned potential took the relaxation's first steps, and DFT finished it. No distortion of lower symmetry was looked for, except any that an order of spins or orbitals brings, so the crystal may be unstable against one.", "The values with spin–orbit coupling rest on a further run, with no atom moved and the spins started along c. All the others leave it out. In our tests on six compounds, our DFT code and VASP differed by 0.01 eV per atom on average in the coupling's effect on the formation energy.", "The hull is built from a list of measured and predicted phases of these elements, in the same method. Most of those were relaxed by a learned potential and then loosely by DFT, which in a few left the potential's cell as it was.", "In our tests the cohesive energies of 22 transition metals missed by 0.4 eV per atom on average, and a compound carries its elements' errors in proportion.", "The states at the Fermi level are averaged over about 0.1 eV.", "A label such as Y1 counts that element's sites, in the structure's order.", "The formation energy is relative to hcp Y (ferromagnetic in r²SCAN, unlike the real metal; the moments lower that metal by about 40 meV per Y atom), fcc Au and diamond Si.", "Our list of phases has no other structure of this formula, so none was compared.", "r²SCAN can give a metal moments that are too large, or that the real one lacks, and can choose the wrong order."], "caution": "Some of these results are doubtful; see the notes after them.", "values": {"formation_energy_eV_per_atom": -0.862, "energy_above_hull_meV_per_atom": 52, "cohesive_energy_eV_per_atom": 5.01, "band_gap_eV": 0.0, "states_at_fermi_level_per_eV_per_atom": 0.38, "unenhanced_sommerfeld_coefficient_mJ_per_K2_per_mol_of_atoms": 0.89, "density_g_per_cm3": 7.66, "volume_Å3_per_atom": 20.18, "magnetic_order": "ferromagnetic", "kind_of_order_is_decided_in_this_method": false, "net_moment_μB_per_formula_unit": 1.09, "formation_energy_with_spin_orbit_eV_per_atom": -0.881, "band_gap_with_spin_orbit_eV": 0.0, "states_at_fermi_level_with_spin_orbit_per_eV_per_atom": 0.39, "dimensions_of_bonding": 3, "is_polar": false, "nearest_neighbours_Å": {"Si–Si": 2.42, "Au–Si": 2.54, "Y–Si": 2.98}, "neighbours": {"Y1": "5 Si (2 at 3.00 and 3 at 3.09 Å), 4 Au at 3.17 Å and 6 Y (2 at 3.58 and 4 at 3.67 Å)", "Y2": "6 Si (2 at 2.98, 2 at 3.07 and 2 at 3.09 Å), 4 Au (2 at 3.10, 1 at 3.11 and 1 at 3.26 Å) and 5 Y at 3.58 to 3.83 Å [1 more Si at 3.52 Å]", "Au": "4 Si (2 at 2.54, 1 at 2.63 and 1 at 2.80 Å) and 6 Y at 3.10 to 3.26 Å", "Si1": "2 Au at 2.63 Å (114° apart) and 7 Y (4 at 2.98 and 3 at 3.09 Å)", "Si2": "1 Si at 2.42 Å, 3 Au (2 at 2.54 and 1 at 2.80 Å) and 5 Y (1 at 3.00, 2 at 3.07 and 2 at 3.09 Å) [1 more Y at 3.52 Å]"}, "shortest_distances_of_other_pairs_Å": {"Au–Au": 3.56}, "lowest_mixture_of_other_formulas": [{"formula": "YAuSi", "space_group": "P6_3mc", "share_of_atoms": 0.75, "formation_energy_eV_per_atom": -0.918, "structure_is_from": "the Materials Project"}, {"formula": "YSi", "space_group": "Cmcm", "share_of_atoms": 0.25, "formation_energy_eV_per_atom": -0.9, "structure_is_from": "the Materials Project"}], "energy_above_that_mixture_meV_per_atom": 52}, "structure": {"cell": {"a": 4.272, "b": 10.645, "c": 14.199}, "sites": [["Y", "4c", 0, 0.1312, 0.25], ["Y", "8f", 0, 0.416, 0.1152], ["Au", "8f", 0, 0.2931, 0.5948], ["Si", "4c", 0, 0.8413, 0.25], ["Si", "8f", 0, 0.1006, 0.0398]], "relaxed_in": "r²SCAN", "before_relaxation": {"source": "a calculated one from the Alexandria database", "space_group": "Cmcm", "cell": {"a": 4.288, "b": 10.703, "c": 14.188}, "sites": [["Y", "4c", 0, 0.1354, 0.25], ["Y", "8f", 0, 0.4193, 0.1152], ["Au", "8f", 0, 0.2899, 0.5942], ["Si", "4c", 0, 0.8477, 0.25], ["Si", "8f", 0, 0.0998, 0.0407]]}}, "notes_on_the_results": {"notes": ["The magnetic order is undecided, since the lowest states are too close to rank with confidence."]}, "run_times": {"relaxation_and_ground_state": ["The learned potential PET-MAD, first guess at the structure, which DFT may not use (16 atoms): 15 s on 4 vCPUs (AMD EPYC).", "Our DFT code, r²SCAN single point, 2 runs (16 atoms): 17 s (180 k-points, light settings) and 23 s (40 k-points, spin-polarised) on 4 vCPUs (AMD EPYC).", "Our DFT code, r²SCAN single point, 14 runs (spin-polarised): from 13 s (16 atoms, 180 k-points, light settings) to 97 s (32 atoms, 150 k-points) on 16 vCPUs, summing to 9.4 min.", "Our DFT code, r²SCAN relaxation (16 atoms, 180 k-points, spin-polarised, 7 steps): 37 s on 16 vCPUs (AMD EPYC).", "Our DFT code, r²SCAN single point with band energies (16 atoms, 300 k-points, bands at 147 k-points, spin-polarised): 42 s on 16 vCPUs (AMD EPYC).", "Our DFT code, r²SCAN single point with density of states (16 atoms, 54 k-points, 432-point k-mesh for the density of states, spin-polarised): 24 s on 16 vCPUs (AMD EPYC).", "Our DFT code, r²SCAN+SOC single point with density of states (16 atoms, 54 k-points, 432-point k-mesh for the density of states): 65 s on 16 vCPUs (AMD EPYC).", "Together these used 3.3 vCPU-hours."]}}